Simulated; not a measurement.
{"formula": "Y2NiPtO6", "space_group": "P2_1/c", "property": "electronic permittivity and Born charges", "method": {"name": "HSE06 perturbation theory, with the ions held, on the structure from r²SCAN+U (U = 2.4 eV on Ni), in its magnetic order", "program": "dft", "known_error": "In our tests of HSE06 on 15 magnetic insulators, beside four in which it gave no value or didn't finish, the electronic permittivity was typically 6% from the measured one, and no crystal's mean error was much over 10%, except in two compounds of Eu, whose values were 20 and 51% too high."}, "notes": ["The indices and the reflectance, at normal incidence, hold well below the gap and above the vibrations, and the polarisability is by Clausius and Mossotti's relation. A single permittivity is a mean over directions, and the single index and the reflectance follow from the mean electronic permittivity. The principal indices are listed lowest first, and the birefringence is their spread.", "Tensors have x along a and y in the plane of a and b, and a Born tensor is that of the atom at its site's listed position, with a row for each direction of the field. An element's sites are numbered in the structure's order.", "The structure's stability wasn't tested in HSE06.", "The values leave out spin–orbit coupling.", "The remaining notes are on the crystal's structure and ground state.", "In our tests on oxides of divalent Mn or Ni, the gap in r²SCAN with a U was mostly too narrow, by up to 1.8 eV.", "r²SCAN+U can choose the wrong magnetic order, or give one to a crystal that really has none."], "structure": {"cell": {"a": 5.278, "b": 5.7, "c": 9.252, "beta": 124.73}, "sites": [["Y", "4e", 0.2736, 0.078, 0.7495], ["Ni", "2a", 0, 0, 0], ["Pt", "2d", 0.5, 0, 0.5], ["O", "4e", 0.1276, 0.047, 0.2513], ["O", "4e", 0.2456, 0.6907, 0.0594], ["O", "4e", 0.3799, 0.1956, 0.0607]], "relaxed_in": "r²SCAN+U (U = 2.4 eV on Ni)", "starting_structure": "a calculated one from the Alexandria database"}, "values": {"electronic_permittivity": 5.07, "refractive_index": 2.25, "principal_refractive_indices": [2.22, 2.246, 2.289], "birefringence": 0.069, "reflectance_below_the_gap": 0.148, "electronic_polarisability_Å3_per_formula_unit": 15.7, "electronic_permittivity_tensor": [[5.03, 0, -0.03], [0, 5.24, 0], [-0.03, 0, 4.94]], "born_charges_e": [{"site": "Y", "mean": 3.93, "tensor": [[4.0, -0.2, -0.25], [-0.26, 4.08, 0.11], [0.1, 0.45, 3.71]]}, {"site": "Ni", "mean": 2.29, "tensor": [[2.16, -0.28, 0.34], [0.3, 2.46, 0.08], [-0.41, 0.26, 2.25]]}, {"site": "Pt", "mean": 2.66, "tensor": [[2.58, -0.24, -0.14], [0.08, 2.77, -0.11], [0.31, -0.1, 2.64]]}, {"site": "O1", "mean": -2.11, "tensor": [[-1.99, -0.35, -0.33], [-0.42, -1.63, 0.22], [-0.42, 0.15, -2.72]]}, {"site": "O2", "mean": -2.12, "tensor": [[-2.45, 0.49, 0.11], [0.52, -2.18, -0.11], [0.13, 0.01, -1.73]]}, {"site": "O3", "mean": -2.17, "tensor": [[-1.94, -0.61, 0.37], [-0.44, -2.88, 0.5], [0.23, 0.33, -1.7]]}]}, "ground_state": {"method": "r²SCAN+U", "program": "dft", "energy_above_hull_meV_per_atom": 23, "magnetic_order": "ferromagnetic"}, "run_times": {"this_property": ["HSE06 single point (20 atoms, 24 k-points, spin-polarised): 44 s on 16 vCPUs (Intel Xeon).", "HSE06 DFPT permittivity and Born charges with their ground state (20 atoms, 24 k-points, further k-points of its own for the field's response, spin-polarised): 5.6 min on 32 vCPUs (Intel Xeon).", "Together these used 3.2 vCPU-hours."]}}